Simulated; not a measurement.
{"series": "Ions by the loss of OMe from In(OMe)X2, in the gas", "what_changes": "the ligand X", "about": "These values are gathered from the members' own records, and the series may have further members that aren't given here. A pair of members is compared in the methods that have both. The methods disagree on it if two put it in opposite orders, each by more than any stated margin, and it's otherwise too close to tell if one is within that margin. Signs are counted likewise. A percentage is null where the mean size is within the margin. Agreement between methods doesn't show that they're right.", "quantities": [{"quantity": "the threshold at 0 K of dissociative attachment, with the electron on what is lost, in eV", "methods_and_checks": ["A threshold is the least energy that an electron has to bring for the parts at rest, with no barrier or resonance calculated, and a negative one means that the step gives out energy. Single points in PySCF, in a triple-zeta basis with diffuse functions (quadruple zeta for CCSD(T)), on ωB97X-D3(BJ) structures, with a shared spin–orbit shift and, unless the value is vertical, zero-point energy. A member may never have been made. Each ion has the lowest form that any start reached. Other isomers weren't searched for, and may lie lower. Thresholds of attachment aren't checked against measurements."], "members": [{"member": "e⁻ + InH2(OMe) → InH2 + OCH3⁻ (X = H)", "ωB97M-V": 1.83, "PBE0-D3(BJ)": 1.75, "r²SCAN-D4": 1.73, "B2GP-PLYP-D3(BJ)": 1.88, "CCSD(T)": 1.88}, {"member": "e⁻ + InMe2(OMe) → InMe2 + OCH3⁻ (X = Me)", "ωB97M-V": 1.89, "PBE0-D3(BJ)": 1.79, "r²SCAN-D4": 1.77, "B2GP-PLYP-D3(BJ)": 1.9, "CCSD(T)": 1.94}, {"member": "e⁻ + InCl2(OMe) → InCl2 + OCH3⁻ (X = Cl)", "ωB97M-V": 1.38, "PBE0-D3(BJ)": 1.27, "r²SCAN-D4": 1.24, "B2GP-PLYP-D3(BJ)": 1.38, "CCSD(T)": 1.45}], "agreement": {"margin": 0.05, "all methods": {"on_each_member's_sign": {"agree": 3, "disagree": 0}, "on_each_pair's_order": {"agree": 2, "disagree": 0, "too_close_to_tell": 1}}, "PBE0-D3(BJ) against ωB97M-V": {"on_each_member's_sign": {"agree": 3, "disagree": 0}, "on_each_pair's_order": {"agree": 2, "disagree": 0, "too_close_to_tell": 1}, "mean_difference": -0.0967, "mean_absolute_difference_as_percent_of_the_mean_size": 5.7, "mean_absolute_difference_in_changes_between_members_as_percent_of_their_mean_size": 5.9}, "r²SCAN-D4 against ωB97M-V": {"on_each_member's_sign": {"agree": 3, "disagree": 0}, "on_each_pair's_order": {"agree": 2, "disagree": 0, "too_close_to_tell": 1}, "mean_difference": -0.12, "mean_absolute_difference_as_percent_of_the_mean_size": 7.1, "mean_absolute_difference_in_changes_between_members_as_percent_of_their_mean_size": 7.8}, "B2GP-PLYP-D3(BJ) against ωB97M-V": {"on_each_member's_sign": {"agree": 3, "disagree": 0}, "on_each_pair's_order": {"agree": 2, "disagree": 0, "too_close_to_tell": 1}, "mean_difference": 0.02, "mean_absolute_difference_as_percent_of_the_mean_size": 1.2, "mean_absolute_difference_in_changes_between_members_as_percent_of_their_mean_size": 9.8}, "CCSD(T) against ωB97M-V": {"on_each_member's_sign": {"agree": 3, "disagree": 0}, "on_each_pair's_order": {"agree": 3, "disagree": 0}, "mean_difference": 0.0567, "mean_absolute_difference_as_percent_of_the_mean_size": 3.3, "mean_absolute_difference_in_changes_between_members_as_percent_of_their_mean_size": 3.9}}}, {"quantity": "the threshold at 0 K of dissociative ionisation, in eV", "methods_and_checks": ["A threshold is the least energy that an electron has to bring for the parts at rest, with no barrier or resonance calculated, and a negative one means that the step gives out energy. Single points in PySCF, in a triple-zeta basis with diffuse functions (quadruple zeta for CCSD(T)), on ωB97X-D3(BJ) structures, with a shared spin–orbit shift and, unless the value is vertical, zero-point energy. A member may never have been made. Each ion has the lowest form that any start reached. Other isomers weren't searched for, and may lie lower. The check that follows covers only the members that are marked as within it. On 16 measured thresholds of dissociative ionisation (of halomethanes, three hydrides and three carbonyls), ωB97M-V is off by a mean of 0.25 eV (2.1%), which passes the limit of 3% that was set beforehand, as do its trends."], "members": [{"member": "e⁻ + InH2(OMe) → InH2⁺ + OCH3 + 2 e⁻ (X = H)", "ωB97M-V": 9.95, "PBE0-D3(BJ)": 9.83, "r²SCAN-D4": 9.91, "B2GP-PLYP-D3(BJ)": 10.02, "CCSD(T)": 10.1}, {"member": "e⁻ + InMe2(OMe) → InMe2⁺ + OCH3 + 2 e⁻ (X = Me)", "ωB97M-V": 9.17, "PBE0-D3(BJ)": 8.98, "r²SCAN-D4": 9.05, "B2GP-PLYP-D3(BJ)": 9.18, "CCSD(T)": 9.34}, {"member": "e⁻ + InCl2(OMe) → InCl2⁺ + OCH3 + 2 e⁻ (X = Cl)", "ωB97M-V": 10.93, "PBE0-D3(BJ)": 10.78, "r²SCAN-D4": 10.87, "B2GP-PLYP-D3(BJ)": 11.01, "CCSD(T)": 11.11}], "agreement": {"margin": 0.05, "all methods": {"on_each_member's_sign": {"agree": 3, "disagree": 0}, "on_each_pair's_order": {"agree": 3, "disagree": 0}}, "PBE0-D3(BJ) against ωB97M-V": {"on_each_member's_sign": {"agree": 3, "disagree": 0}, "on_each_pair's_order": {"agree": 3, "disagree": 0}, "mean_difference": -0.153, "mean_absolute_difference_as_percent_of_the_mean_size": 1.5, "mean_absolute_difference_in_changes_between_members_as_percent_of_their_mean_size": 4.0}, "r²SCAN-D4 against ωB97M-V": {"on_each_member's_sign": {"agree": 3, "disagree": 0}, "on_each_pair's_order": {"agree": 3, "disagree": 0}, "mean_difference": -0.0733, "mean_absolute_difference_as_percent_of_the_mean_size": 0.7, "mean_absolute_difference_in_changes_between_members_as_percent_of_their_mean_size": 4.5}, "B2GP-PLYP-D3(BJ) against ωB97M-V": {"on_each_member's_sign": {"agree": 3, "disagree": 0}, "on_each_pair's_order": {"agree": 3, "disagree": 0}, "mean_difference": 0.0533, "mean_absolute_difference_as_percent_of_the_mean_size": 0.5, "mean_absolute_difference_in_changes_between_members_as_percent_of_their_mean_size": 4.0}, "CCSD(T) against ωB97M-V": {"on_each_member's_sign": {"agree": 3, "disagree": 0}, "on_each_pair's_order": {"agree": 3, "disagree": 0}, "mean_difference": 0.167, "mean_absolute_difference_as_percent_of_the_mean_size": 1.7, "mean_absolute_difference_in_changes_between_members_as_percent_of_their_mean_size": 1.7}}}, {"quantity": "the threshold at 0 K of dissociative attachment, with the electron on what remains, in eV", "methods_and_checks": ["A threshold is the least energy that an electron has to bring for the parts at rest, with no barrier or resonance calculated, and a negative one means that the step gives out energy. Single points in PySCF, in a triple-zeta basis with diffuse functions (quadruple zeta for CCSD(T)), on ωB97X-D3(BJ) structures, with a shared spin–orbit shift and, unless the value is vertical, zero-point energy. A member may never have been made. Each ion has the lowest form that any start reached. Other isomers weren't searched for, and may lie lower. Thresholds of attachment aren't checked against measurements."], "members": [{"member": "e⁻ + InH2(OMe) → InH2⁻ + OCH3 (X = H)", "ωB97M-V": 1.93, "PBE0-D3(BJ)": 1.8, "r²SCAN-D4": 1.81, "B2GP-PLYP-D3(BJ)": 2.05, "CCSD(T)": 2.01}, {"member": "e⁻ + InMe2(OMe) → InMe2⁻ + OCH3 (X = Me)", "ωB97M-V": 2.12, "PBE0-D3(BJ)": 2.01, "r²SCAN-D4": 1.99, "B2GP-PLYP-D3(BJ)": 2.16, "CCSD(T)": 2.16}, {"member": "e⁻ + InCl2(OMe) → InCl2⁻ + OCH3 (X = Cl)", "ωB97M-V": -0.47, "PBE0-D3(BJ)": -0.57, "r²SCAN-D4": -0.57, "B2GP-PLYP-D3(BJ)": -0.47, "CCSD(T)": -0.37}], "agreement": {"margin": 0.05, "all methods": {"on_each_member's_sign": {"agree": 3, "disagree": 0}, "on_each_pair's_order": {"agree": 3, "disagree": 0}}, "PBE0-D3(BJ) against ωB97M-V": {"on_each_member's_sign": {"agree": 3, "disagree": 0}, "on_each_pair's_order": {"agree": 3, "disagree": 0}, "mean_difference": -0.113, "mean_absolute_difference_as_percent_of_the_mean_size": 7.5, "mean_absolute_difference_in_changes_between_members_as_percent_of_their_mean_size": 1.2}, "r²SCAN-D4 against ωB97M-V": {"on_each_member's_sign": {"agree": 3, "disagree": 0}, "on_each_pair's_order": {"agree": 3, "disagree": 0}, "mean_difference": -0.117, "mean_absolute_difference_as_percent_of_the_mean_size": 7.7, "mean_absolute_difference_in_changes_between_members_as_percent_of_their_mean_size": 1.2}, "B2GP-PLYP-D3(BJ) against ωB97M-V": {"on_each_member's_sign": {"agree": 3, "disagree": 0}, "on_each_pair's_order": {"agree": 3, "disagree": 0}, "mean_difference": 0.0533, "mean_absolute_difference_as_percent_of_the_mean_size": 3.5, "mean_absolute_difference_in_changes_between_members_as_percent_of_their_mean_size": 4.6}, "CCSD(T) against ωB97M-V": {"on_each_member's_sign": {"agree": 3, "disagree": 0}, "on_each_pair's_order": {"agree": 3, "disagree": 0}, "mean_difference": 0.0733, "mean_absolute_difference_as_percent_of_the_mean_size": 4.9, "mean_absolute_difference_in_changes_between_members_as_percent_of_their_mean_size": 2.3}}}]}